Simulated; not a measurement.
{"material": "amorphous SiO₂/largely crystalline HfO₂ with an oxide layer of 50% In and 50% Th", "family": "dipole layers between amorphous silica and largely crystalline hafnia", "design": {"dopant": "Th", "codopant": "In", "share": 50}, "added_cations_1e14_per_cm2": {"In": 3.63, "Th": 3.63}, "method": "Learned potentials made this structure. NEP89 quenched the two films, and PET-MAD relaxed them, and then, with every mass set to 25 u, melted the middle of the stack at 5000 K, held it at 3200 K for 4.5 ps, cooled it to 1400 K in 9 ps and then to 100 K, and relaxed it. r²SCAN at 500 eV (PAW, Γ point, dipole correction) then relaxed it for up to 12 steps, towards 0.12 eV/Å. Atoms tagged 0 stayed where the potentials put them, and those tagged 2 moved as one body. The undoped stacks' and crystalline oxides' values were calculated beforehand in the DFT code, with the same PAW files. A threshold shift is the vacuum step of a blank, which is the same stack with a layer of HfO₂, less this stack's.", "check_against_measurements": "This method missed its check: for six elements, differences between mean shifts were 0.32 V off, where 0.25 was allowed and predicting no change gives 0.44. That supports a large change's direction, and not its size. The other quantities are unchecked. No measured shift was compared for In. No measured shift was compared for Th.", "limits": "There is no silicon channel, gate metal or fixed charge, and the layer was put at the interface by hand. The potentials have no explicit long-range electrostatics. PET-MAD's energies favour large dipoles more than r²SCAN's do, so it probably exaggerates differences between layers. The slab's free faces can set its gap. The melt's height is fixed by an assumed volume for each oxide, which the added thickness mostly repeats.", "note": "This is one small glass. Its step scatters from glass to glass by 0.6 to 1.2 V, depending on the layer, so only the mean of many is a prediction. A state's shares are as the DFT code divides it among the atoms, and another division would give other shares.", "zero_of_the_shifts": "The blank only adds HfO₂ to HfO₂, which should shift nothing, yet its vacuum step lies 0.26 ± 0.05 V from that of the stack with no layer, for an unknown cause. So the zero of these shifts is unsure by about that much, and those from the blank were mostly more negative than the measured ones. This layer's mean shift is negative from the blank and positive from the stack with no layer, so the calculation doesn't show which way it moves a threshold.", "threshold_shift_of_all_cells_V": {"mean": -0.2, "standard_error": 0.065, "cells": 126, "mean_from_the_stack_with_no_layer": 0.063}, "r2SCAN": {"vacuum_step_hafnia_less_silica_eV": -1.337, "slab_gap_eV": 3.927, "highest_filled_state_shares": {"Si": 0.01, "O": 0.94, "Hf": 0.0, "In": 0.03, "Th": 0.02}, "lowest_empty_state_shares": {"Si": 0.01, "O": 0.48, "Hf": 0.44, "In": 0.05, "Th": 0.02}, "threshold_shift_V": -0.268, "largest_force_left_eV_per_angstrom": 0.11, "dopants": {"In": {"effective_coordination_number": 4.83, "oxygen_bond_angstrom": 2.122, "share_of_its_oxygens_on_Si": 0.21, "share_of_its_oxygens_on_Hf": 0.5}, "Th": {"effective_coordination_number": 5.69, "oxygen_bond_angstrom": 2.347, "share_of_its_oxygens_on_Si": 0.24, "share_of_its_oxygens_on_Hf": 0.62}}, "Si_O_Si_bridges": 42, "oxygens_on_one_Si": 12, "O_O_bonds": 0}, "structure_from_the_learned_potentials": {"cell_angstrom": [10.5, 10.5, 30.0], "elements": "Si Si O O Si O O Si O Si Si Si O O O O Si Si O O O O Si O O O O O Si O Si O O O O O Si O Si O Si O O O O O O O O O Si O Si Si Si Si O Si O O O O O Si Si O O O O O O Si O Hf O Hf O O O O O O O O O Hf O Hf Hf O O O O O O Hf Hf O Hf Hf O O O O O O Hf Hf O Hf Hf Hf O O Hf O Hf O O Hf O Hf O O Hf Hf O Hf O O O O O O Hf O O O O Hf O Hf O O O O O O In O O O O In O Th O O O O O Th In In Th Th", "tags": "0110000100011010001011010101101001010110101110000001011100011110110101012221211111212112122112121111211222211121222122222222121122211122112211111111111111111111111111", "positions_angstrom": [[4.136, 7.156, 6.557], [9.78, 6.743, 13.798], [7.628, 3.734, 11.446], [8.192, 3.64, 8.875], [0.783, 10.255, 6.209], [3.46, 0.611, 9.241], [5.888, 6.121, 8.775], [1.763, 8.22, 13.286], [10.328, 5.417, 8.154], [1.398, 2.364, 6.702], [1.23, 7.497, 6.128], [3.356, 6.331, 16.881], [0.945, 9.323, 12.471], [1.045, 3.868, 6.278], [3.318, 2.61, 10.724], [9.166, 0.664, 9.074], [3.33, 0.616, 7.633], [4.938, 7.411, 9.172], [4.199, 6.081, 15.576], [4.761, 0.127, 7.094], [7.136, 0.792, 16.123], [1.95, 2.536, 16.067], [5.347, 4.935, 7.753], [3.246, 0.319, 11.966], [4.253, 4.158, 8.663], [9.594, 5.16, 10.688], [7.31, 9.97, 7.31], [1.348, 6.972, 10.09], [8.888, 6.617, 10.941], [4.71, 5.647, 6.438], [8.83, 3.784, 10.358], [0.608, 2.029, 8.083], [0.932, 1.259, 5.573], [1.165, 0.881, 10.433], [3.703, 7.352, 8.116], [2.745, 5.032, 10.685], [5.804, 9.42, 7.378], [5.228, 4.461, 11.027], [2.511, 2.488, 14.516], [8.168, 1.87, 6.928], [10.488, 1.523, 9.489], [9.794, 10.191, 6.805], [0.703, 7.466, 14.286], [3.037, 9.02, 13.978], [3.632, 3.563, 14.179], [0.265, 6.257, 5.685], [1.03, 7.616, 7.757], [5.348, 8.243, 6.31], [2.071, 10.156, 7.227], [5.714, 8.797, 8.882], [7.937, 3.423, 7.302], [9.915, 2.606, 10.55], [8.584, 0.428, 7.552], [2.805, 1.09, 10.629], [3.902, 4.025, 10.249], [2.674, 6.615, 10.923], [6.418, 3.913, 7.125], [10.377, 4.962, 6.591], [2.784, 7.264, 5.7], [4.139, 7.296, 10.57], [2.429, 7.01, 12.445], [9.862, 5.147, 13.792], [7.282, 6.314, 11.097], [0.256, 6.779, 8.922], [3.808, 10.378, 13.448], [5.042, 3.662, 17.0], [2.973, 2.084, 7.004], [9.369, 7.398, 9.581], [0.846, 8.879, 5.358], [1.302, 2.306, 13.496], [8.918, 4.305, 6.347], [6.571, 4.966, 11.72], [3.5, 0.252, 24.578], [10.119, 7.25, 23.115], [5.986, 2.0, 22.815], [6.956, 8.814, 20.875], [5.983, 5.499, 22.822], [2.831, 7.871, 17.275], [7.956, 5.015, 18.355], [5.07, 2.771, 20.138], [8.05, 10.468, 20.463], [0.546, 10.269, 15.455], [0.734, 8.998, 22.822], [7.875, 7.171, 20.429], [0.732, 5.5, 22.828], [4.073, 3.738, 18.757], [0.204, 7.284, 21.106], [2.206, 2.001, 24.207], [5.243, 4.461, 14.933], [8.748, 3.749, 24.583], [8.709, 2.005, 22.619], [8.639, 10.01, 13.993], [6.762, 8.133, 16.596], [3.462, 2.007, 22.623], [4.266, 5.986, 18.264], [10.119, 3.75, 23.112], [8.536, 5.27, 20.27], [6.381, 1.208, 18.695], [7.099, 1.887, 20.603], [9.665, 0.313, 19.161], [5.984, 8.999, 22.819], [8.628, 9.869, 17.741], [4.459, 10.311, 17.42], [3.46, 8.998, 22.626], [3.497, 3.749, 24.581], [8.706, 5.499, 22.626], [2.205, 5.498, 24.211], [1.427, 8.965, 20.734], [8.766, 2.164, 19.119], [6.543, 9.875, 17.348], [2.205, 8.998, 24.21], [0.898, 7.195, 18.046], [8.748, 0.252, 24.573], [8.746, 7.25, 24.585], [7.454, 8.998, 24.207], [0.628, 1.271, 18.09], [10.122, 0.25, 23.106], [6.307, 3.748, 24.632], [3.457, 5.499, 22.625], [7.456, 2.001, 24.203], [3.497, 7.249, 24.58], [4.872, 0.25, 23.108], [6.309, 0.252, 24.632], [1.057, 3.748, 24.639], [1.263, 5.458, 20.723], [7.454, 5.498, 24.21], [10.226, 4.154, 20.996], [4.505, 0.668, 19.35], [1.059, 0.251, 24.633], [1.056, 7.252, 24.642], [6.306, 7.25, 24.635], [2.308, 7.121, 19.872], [5.533, 0.291, 21.088], [5.878, 9.012, 19.157], [4.868, 3.749, 23.107], [8.708, 8.996, 22.624], [2.289, 4.215, 19.547], [5.08, 7.427, 20.999], [0.734, 2.002, 22.819], [4.869, 7.248, 23.109], [0.051, 5.635, 19.035], [4.194, 7.803, 19.319], [3.2, 9.602, 19.823], [8.685, 2.057, 13.338], [1.914, 5.543, 17.04], [6.34, 5.111, 13.291], [8.644, 7.276, 14.805], [0.21, 0.046, 20.946], [8.354, 3.896, 14.214], [0.684, 9.097, 18.823], [5.381, 10.321, 13.452], [9.416, 3.299, 16.304], [6.478, 2.806, 14.724], [7.013, 0.872, 14.037], [3.251, 0.962, 14.603], [7.313, 2.892, 17.166], [3.216, 1.927, 18.436], [7.344, 3.832, 20.829], [7.16, 4.878, 15.779], [9.791, 7.446, 17.055], [9.457, 7.292, 12.274], [2.241, 0.214, 16.794], [7.924, 6.476, 16.763], [9.235, 9.11, 15.77], [10.382, 0.637, 13.148], [0.55, 3.477, 17.695]]}, "structure_after_r2SCAN": {"cell_angstrom": [10.5, 10.5, 30.0], "elements": "Si Si O O Si O O Si O Si Si Si O O O O Si Si O O O O Si O O O O O Si O Si O O O O O Si O Si O Si O O O O O O O O O Si O Si Si Si Si O Si O O O O O Si Si O O O O O O Si O Hf O Hf O O O O O O O O O Hf O Hf Hf O O O O O O Hf Hf O Hf Hf O O O O O O Hf Hf O Hf Hf Hf O O Hf O Hf O O Hf O Hf O O Hf Hf O Hf O O O O O O Hf O O O O Hf O Hf O O O O O O In O O O O In O Th O O O O O Th In In Th Th", "tags": "0110000100011010001011010101101001010110101110000001011100011110110101012221211111212112122112121111211222211121222122222222121122211122112211111111111111111111111111", "positions_angstrom": [[4.136, 7.156, 6.557], [9.812, 6.744, 13.82], [7.65, 3.732, 11.46], [8.192, 3.64, 8.875], [0.783, 10.255, 6.209], [3.46, 0.611, 9.241], [5.888, 6.121, 8.775], [1.771, 8.239, 13.286], [10.328, 5.417, 8.154], [1.398, 2.364, 6.702], [1.23, 7.497, 6.128], [3.372, 6.317, 16.941], [0.944, 9.319, 12.454], [1.045, 3.868, 6.278], [3.318, 2.615, 10.712], [9.166, 0.664, 9.074], [3.33, 0.616, 7.633], [4.938, 7.411, 9.172], [4.238, 6.089, 15.647], [4.761, 0.127, 7.094], [7.086, 0.779, 16.148], [1.967, 2.528, 16.088], [5.347, 4.935, 7.753], [3.258, 0.337, 11.968], [4.253, 4.158, 8.663], [9.616, 5.154, 10.676], [7.31, 9.97, 7.31], [1.356, 6.958, 10.084], [8.909, 6.607, 10.95], [4.71, 5.647, 6.438], [8.833, 3.787, 10.359], [0.608, 2.029, 8.083], [0.932, 1.259, 5.573], [1.172, 0.886, 10.429], [3.703, 7.352, 8.116], [2.777, 5.041, 10.71], [5.804, 9.42, 7.378], [5.26, 4.445, 11.021], [2.538, 2.498, 14.541], [8.168, 1.87, 6.928], [10.493, 1.521, 9.49], [9.794, 10.191, 6.805], [0.734, 7.471, 14.3], [3.045, 9.047, 13.972], [3.666, 3.578, 14.243], [0.265, 6.257, 5.685], [1.03, 7.616, 7.757], [5.348, 8.243, 6.31], [2.071, 10.156, 7.227], [5.714, 8.797, 8.882], [7.937, 3.423, 7.302], [9.92, 2.608, 10.537], [8.584, 0.428, 7.552], [2.809, 1.096, 10.628], [3.92, 4.03, 10.257], [2.678, 6.623, 10.931], [6.418, 3.913, 7.125], [10.377, 4.962, 6.591], [2.784, 7.264, 5.7], [4.139, 7.309, 10.568], [2.44, 7.03, 12.449], [9.902, 5.147, 13.822], [7.305, 6.304, 11.112], [0.256, 6.779, 8.922], [3.824, 10.398, 13.449], [5.096, 3.66, 17.061], [2.973, 2.084, 7.004], [9.378, 7.401, 9.592], [0.846, 8.879, 5.358], [1.344, 2.33, 13.504], [8.918, 4.305, 6.347], [6.587, 4.961, 11.739], [3.49, 0.216, 24.628], [10.11, 7.214, 23.164], [5.976, 1.965, 22.864], [6.935, 8.79, 20.92], [5.974, 5.464, 22.871], [2.834, 7.85, 17.332], [8.008, 4.998, 18.376], [5.076, 2.755, 20.185], [8.055, 10.431, 20.508], [0.581, 10.248, 15.459], [0.725, 8.962, 22.872], [7.861, 7.144, 20.489], [0.723, 5.465, 22.877], [4.085, 3.711, 18.802], [0.203, 7.246, 21.164], [2.197, 1.965, 24.256], [5.282, 4.478, 14.976], [8.739, 3.713, 24.632], [8.7, 1.97, 22.668], [8.658, 10.031, 14.045], [6.783, 8.124, 16.616], [3.452, 1.971, 22.672], [4.264, 5.963, 18.328], [10.11, 3.714, 23.161], [8.538, 5.247, 20.303], [6.375, 1.174, 18.74], [7.106, 1.852, 20.653], [9.674, 0.288, 19.199], [5.975, 8.963, 22.869], [8.639, 9.872, 17.761], [4.455, 10.28, 17.474], [3.451, 8.962, 22.675], [3.488, 3.714, 24.63], [8.697, 5.463, 22.676], [2.196, 5.463, 24.261], [1.415, 8.938, 20.784], [8.761, 2.126, 19.162], [6.541, 9.85, 17.381], [2.196, 8.963, 24.259], [0.908, 7.168, 18.097], [8.739, 0.217, 24.622], [8.737, 7.214, 24.634], [7.445, 8.962, 24.257], [0.638, 1.231, 18.106], [10.113, 0.214, 23.155], [6.298, 3.713, 24.682], [3.447, 5.463, 22.674], [7.447, 1.965, 24.252], [3.487, 7.213, 24.629], [4.863, 0.215, 23.158], [6.3, 0.216, 24.682], [1.047, 3.712, 24.688], [1.276, 5.426, 20.779], [7.445, 5.463, 24.259], [10.224, 4.133, 21.047], [4.502, 0.656, 19.391], [1.05, 0.215, 24.682], [1.047, 7.216, 24.692], [6.297, 7.215, 24.684], [2.31, 7.099, 19.941], [5.527, 0.256, 21.135], [5.878, 8.979, 19.191], [4.859, 3.714, 23.157], [8.699, 8.96, 22.674], [2.306, 4.194, 19.61], [5.069, 7.408, 21.056], [0.725, 1.966, 22.869], [4.86, 7.212, 23.158], [0.076, 5.614, 19.087], [4.193, 7.786, 19.377], [3.185, 9.588, 19.866], [8.704, 2.066, 13.351], [1.94, 5.51, 17.094], [6.342, 5.106, 13.305], [8.672, 7.28, 14.818], [0.214, 0.03, 21.001], [8.398, 3.892, 14.254], [0.662, 9.057, 18.889], [5.4, 10.346, 13.435], [9.424, 3.26, 16.34], [6.51, 2.81, 14.775], [7.037, 0.886, 14.058], [3.28, 0.974, 14.615], [7.317, 2.865, 17.197], [3.225, 1.918, 18.455], [7.362, 3.797, 20.854], [7.199, 4.878, 15.811], [9.835, 7.425, 17.07], [9.495, 7.259, 12.285], [2.264, 0.191, 16.81], [7.957, 6.474, 16.784], [9.267, 9.109, 15.796], [10.415, 0.646, 13.188], [0.57, 3.449, 17.733]]}, "run_times": ["melt and quench of 2 cells with the learned potential PET-MAD, 64 runs (166 atoms): 2,127 to 7,478 s each on 4 vCPUs (AMD EPYC, Intel Xeon).", "r²SCAN relaxation, 128 runs (166 atoms): 109 to 1,569 s each on 16 vCPUs (AMD EPYC, Intel Xeon).", "HSE06 single point, 4 runs (166 atoms): 486 to 1,029 s each on 16 vCPUs (AMD EPYC, Intel Xeon)."]}